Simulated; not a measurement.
{"formula": "Pb3ZrTi2O9", "space_group": "Cm", "property": "point defect", "of": {"defect": "N on O's site", "site": ["O", "4b", 0.1962, 0.2527, -0.0254]}, "method": {"name": "DD-RSH-CAM supercell at one k-point, with the atoms held where r²SCAN left them after a search in PBEsol, and corrected for its size", "program": "VASP 6.6.1, with our DFT code for the band gap and the permittivities, and pydefect 0.10.1 for the correction", "known_error": "Four deep acceptors' levels were 0.4 to 1.2 eV deeper than measured."}, "notes": ["Only the nearest neighbours are listed, so longer bonds may be left out.", "The remaining notes are on the crystal's structure and ground state.", "The gap in r²SCAN is typically 20 to 30% too narrow, by our tests."], "caution": "Some of these results are doubtful; see the notes after them.", "values": {"host_band_gap_eV": 4.0, "stable_charges": [3, 2, -1], "transition_levels": [{"charges": "+3/+2", "above_valence_band_eV": 0.51, "below_conduction_band_eV": 3.49}, {"charges": "+2/-1", "above_valence_band_eV": 1.35, "below_conduction_band_eV": 2.65}]}, "structure": {"cell": {"a": 10.277, "b": 5.603, "c": 7.035, "beta": 85.87}, "sites": [["Pb", "2a", 0, 0, 0], ["Pb", "2a", 0.3346, 0, 0.3257], ["Pb", "2a", 0.6577, 0, 0.6918], ["Zr", "2a", 0.976, 0, 0.4957], ["Ti", "2a", 0.3055, 0, 0.8242], ["Ti", "2a", 0.6511, 0, 0.1651], ["O", "2a", 0.1192, 0, 0.6615], ["O", "2a", 0.4409, 0, -0.0332], ["O", "2a", 0.7878, 0, 0.3039], ["O", "4b", 0.0345, 0.2623, 0.297], ["O", "4b", 0.1962, 0.2527, -0.0254], ["O", "4b", 0.358, 0.2449, 0.6414]], "relaxed_in": "r²SCAN", "starting_structure": "a calculated one from the Materials Project"}, "ground_state": {"method": "r²SCAN", "program": "our DFT code", "energy_above_hull_meV_per_atom": 20, "magnetic_order": "none"}, "notes_on_the_results": {"notes": ["Charges from +3 to −1 were calculated, in a supercell of 90 atoms whose images lie 10.3 Å apart. There, at one mean-value k-point, away from Γ, VASP relaxed 21 defect structures with PBEsol, and then, with r²SCAN, the best at each charge that the defect held. A relaxation stops, often at its first step in the second functional, once it is predicted to gain under 4 meV more in the first or 8 meV in the second, and that gain is counted. One that runs out of steps may have up to 50 meV left. The size correction (after Kumagai and Oba) uses a static permittivity of 22 to 172 by axis. Of three sites it is on the one that is lowest at a charge of −1, by 0.09 and 0.39 eV in PBEsol. Its other charges were started only there, and on another site its levels may differ. Of the six sites that O has, only three were calculated.", "VASP then ran DD-RSH-CAM on six of the defect's structures and on the perfect cell, with the atoms held. Those are the states that were stable in r²SCAN or might become so, and the hybrid hasn't tested any other charge. The valence-band top is the perfect cell's highest level, moved by r²SCAN's step from its k-point to the true top, and the gap of 4.0 eV is DD-RSH-CAM's by our DFT code. These values leave out spin–orbit coupling, which narrows the ground state's gap by 0.03 eV. DD-RSH-CAM's share of exact exchange falls from 100% at short range to 17% at long range, which is the inverse of the crystal's electronic permittivity, and is half way between at 0.3 Å. Where a band edge is made of d levels whose shell isn't full, DD-RSH-CAM's gap can be far too wide: by 1 to 3 eV in the monoxides from MnO to NiO (Liu et al., 2020, J. Phys.: Condens. Matter 32, 015502). In our tests it is 0.7 eV too wide in TiO₂, whose shell is empty, and in LiCoO₂, whose cobalt has no moment, it is 6.5 eV where HSE06 gives 4.2.", "As the Fermi level rises through the gap, the defect's charge goes from +3 to +2, then −1. (+3/+2) lies 0.51 eV above the valence-band top and 3.49 eV below the conduction-band bottom. (+2/−1) lies 1.35 eV above the valence-band top and 2.65 eV below the conduction-band bottom. It takes more than one electron at once (negative U), and there the charge +1 lies 0.35 eV higher and 0 lies 0.18 eV higher.", "Counting from the valence-band top, the study from r²SCAN's energies, in HSE06's gap of 3.4 eV, has (+3/+2) at 0.39 eV; (+2/−1) at 0.87 eV. That puts (+3/+2) 2.99 eV and (+2/−1) 2.51 eV below HSE06's conduction-band bottom.", "At a charge of −1, it has 2 Ti at 1.93 to 1.98 Å, where O had 2 Ti at 1.96 to 2.05 Å. At a charge of +2, with one unpaired electron and 60% of the atoms' spin on one N, it has 1 O at 1.38 Å and 1 Ti at 2.00 Å, where O had 2 Ti at 1.96 to 2.05 Å (of which 1 Ti is now 2.98 Å away), and lies 1.2 Å off the site. At a charge of +3, it has 1 O at 1.31 Å and 1 Ti at 2.07 Å, where O had 2 Ti at 1.96 to 2.05 Å (of which 1 Ti is now 3.18 Å away), and lies 1.5 Å off the site.", "At a charge of +3, DD-RSH-CAM leaves a force of 1.7 eV/Å, net of any in the perfect cell, on an atom, so that state might gain up to some tenths of an eV by relaxing."]}, "run_times": {"this_property": ["Our DFT code, r²SCAN DFPT permittivity and Born charges with their ground state (15 atoms, 48 k-points, further k-points of its own for the field's response): 21 s on 16 vCPUs (AMD EPYC).", "Our DFT code, RPA@r²SCAN dielectric matrix at one q-point with its ground state (15 atoms, 4 k-points, 843 empty bands, 150 eV screening cutoff): 27 s on 16 vCPUs (Intel Xeon).", "Our DFT code, DD-RSH-CAM single point (15 atoms, 48 k-points): 46 s on 16 vCPUs (AMD EPYC).", "Our DFT code, DD-RSH-CAM's screened stand-in single point with band energies (15 atoms, 48 k-points, bands at 4 k-points): 73 s on 16 vCPUs (AMD EPYC).", "Our DFT code, r²SCAN single point (15 atoms, 48 k-points): 14 s on 4 vCPUs (Intel Xeon).", "Our DFT code, HSE06 single point with band energies (15 atoms, 48 k-points, bands at 4 k-points): 63 s on 16 vCPUs (AMD EPYC).", "Our DFT code, r²SCAN single point with band energies (15 atoms, 90 k-points, bands at 4 k-points): 22 s on 4 vCPUs (Intel Xeon).", "Our DFT code, r²SCAN DFPT Γ-point phonons, permittivity and Born charges with their ground state (15 atoms, 48 k-points, further k-points of its own for the field's response): 40 s on 16 vCPUs (AMD EPYC).", "Our DFT code, r²SCAN DFPT Γ-point phonons with their ground state (15 atoms, 240 k-points): 98 s on 16 vCPUs (AMD EPYC).", "pydefect, finite-size charge corrections, 36 runs: 2 to 5 s each on 4 vCPUs (AMD EPYC), summing to 1.9 min.", "Its runs, timed or not, include those on the perfect crystal, and the semilocal search for the defect's structures."]}}